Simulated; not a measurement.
{"formula": "Ag5Pd2F12", "space_group": "P-1", "property": "relaxed structure and formation energy", "method": {"name": "r²SCAN", "program": "dft", "known_error": "On oxides and halides in our tests, it missed measured formation enthalpies by 0.07 eV per atom and volumes by 1% on average. Its competing phases and elements may have used any of our builds. Put on one zero, their energies agreed within 0.13 meV per atom in nine of ten, but about one magnetic run in fifty ended in another state."}, "notes": ["The hull is built from a list of measured and predicted phases of these elements, in the same method. Most of those were relaxed by a learned potential and then loosely by DFT, which in a few left the potential's cell as it was.", "In our tests the cohesive energies of 22 transition metals missed by 0.4 eV per atom on average, and a compound carries its elements' errors in proportion.", "A label such as Ag1 counts that element's sites, in the structure's order.", "The formation energy is relative to fcc Ag, fcc Pd (ferromagnetic in r²SCAN, unlike the real metal; the moments lower that metal by about 10 meV per Pd atom) and F₂ molecules.", "Our list of phases has no other structure of this formula, so none was compared.", "Its gap is called direct or indirect in the zone of the magnetic cell, which is twice as large as the crystal's primitive cell and folds its bands.", "r²SCAN can choose the wrong magnetic order, or give one to a crystal that really has none."], "caution": "Some of these results are doubtful; see the notes after them.", "values": {"formation_energy_eV_per_atom": -1.326, "energy_above_hull_meV_per_atom": 53, "cohesive_energy_eV_per_atom": 3.07, "band_gap_eV": 0.62, "gap_is_direct": true, "least_direct_gap_eV": 0.62, "density_g_per_cm3": 5.81, "volume_Å3_per_atom": 14.74, "magnetic_order": "antiferromagnetic", "kind_of_order_is_decided_in_this_method": true, "net_moment_μB_per_formula_unit": 0.0, "dimensions_of_bonding": 3, "is_polar": false, "nearest_neighbours_Å": {"Pd–F": 1.95, "Ag–F": 2.15}, "neighbours": {"Ag1": "6 F (4 at 2.15 and 2 at 2.39 Å) [AgF₆ octahedron, uneven bonds, angles 86 to 94°]", "Ag2": "7 F at 2.42 to 2.64 Å and 1 Ag at 2.96 Å", "Ag3": "7 F (5 at 2.35 to 2.48 and 2 at 2.84 to 2.87 Å) and 1 Ag at 2.96 Å", "Pd": "6 F at 1.95 to 2.20 Å [PdF₆ octahedron, uneven bonds, angles 78 to 101°]", "F1": "2 Pd at 1.99 and 2.17 Å (102° apart) and 1 Ag at 2.39 Å", "F2 and F5": "1 Pd at 1.95 Å and 3 Ag at 2.35 to 2.87 Å", "F3 and F4": "4 Ag (1 at 2.15 and 3 at 2.41 to 2.43 Å)", "F6": "2 Pd at 2.01 and 2.20 Å (97° apart) and 2 Ag at 2.48 and 2.61 Å"}, "shortest_distances_of_other_pairs_Å": {"Pd–Pd": 3.16, "Ag–Pd": 3.6}, "lowest_mixture_of_other_formulas": [{"formula": "Ag2PdF6", "space_group": "P4_2/mnm", "share_of_atoms": 0.474, "formation_energy_eV_per_atom": -1.435, "structure_is_from": "OQMD"}, {"formula": "Ag2PdF5", "space_group": "C2/c", "share_of_atoms": 0.421, "formation_energy_eV_per_atom": -1.372, "structure_is_from": "Alexandria"}, {"formula": "AgF", "space_group": "P6_3/mmc", "share_of_atoms": 0.105, "formation_energy_eV_per_atom": -1.159, "structure_is_from": "our own calculations"}], "energy_above_that_mixture_meV_per_atom": 53}, "structure": {"cell": {"a": 6.393, "b": 6.991, "c": 7.39, "alpha": 74.31, "beta": 89.75, "gamma": 62.83}, "sites": [["Ag", "1a", 0, 0, 0], ["Ag", "2i", 0.2937, 0.4144, 0.1059], ["Ag", "2i", 0.3015, 0.3963, 0.7103], ["Pd", "2i", 0.2527, 0.0004, 0.4971], ["F", "2i", 0.0153, 0.0084, 0.6749], ["F", "2i", 0.0956, 0.3285, 0.4039], ["F", "2i", 0.0987, 0.2637, 0.9472], ["F", "2i", 0.3626, 0.7359, 0.0545], ["F", "2i", 0.4237, 0.6726, 0.5909], ["F", "2i", 0.4873, 0.9935, 0.313]], "relaxed_in": "r²SCAN", "before_relaxation": {"source": "a calculated one from the Alexandria database", "space_group": "C2/m", "cell": {"a": 12.443, "b": 6.691, "c": 7.528, "beta": 107.19}, "sites": [["Ag", "2a", 0, 0, 0], ["Ag", "4i", 0.295, 0, 0.1103], ["Ag", "4i", 0.301, 0, 0.7247], ["Pd", "4h", 0, 0.2499, 0.5], ["F", "4i", 0.0112, 0, 0.3392], ["F", "4i", 0.4888, 0, 0.6661], ["F", "8j", 0.1327, 0.232, 0.0486], ["F", "8j", 0.1651, 0.2559, 0.6091]]}}, "notes_on_the_results": {"notes": ["DFT reaches this structure both by itself and after a learned potential has taken the relaxation's first steps. No distortion of lower symmetry was looked for, except any that an order of spins or orbitals brings, so the crystal may be unstable against one.", "The crystal's relaxation began in space group C2/m with 19 atoms in the primitive cell, and didn't keep that symmetry.", "Through its 6 F, Ag1 shares edges with 2 Ag, and corners with 8 Ag (Ag–F–Ag 134 to 142°) and 4 Pd. Through its 7 F, Ag2 shares edges with 7 Ag and 2 Pd, and corners with 3 Ag. Through its 7 F, Ag3 shares edges with 6 Ag and 2 Pd, and corners with 3 Ag and 2 Pd. Through its 6 F, Pd shares edges with 4 Ag and 2 Pd, and corners with 4 Ag.", "The AgF in the mixture lies 20 meV per atom below a measured form, which is in space group Fm-3m (COD 9008598).", "Without a U, the gap in r²SCAN of a compound with moments on an open d shell can be several times too narrow."]}, "run_times": {"relaxation_and_ground_state": ["The learned potential PET-MAD, first guess at the structure, which DFT may not use (19 atoms): 16 s on 4 vCPUs (AMD EPYC).", "r²SCAN single point, 3 runs (19 atoms): from 13 s (72 k-points, light settings) to 24 s (48 k-points, spin-polarised) on 4 vCPUs (AMD EPYC), summing to 57 s.", "r²SCAN single point, 26 runs (spin-polarised): from 10 s (19 atoms, 72 k-points, light settings) to 63 s (38 atoms, 90 k-points) on 16 vCPUs (AMD EPYC), summing to 11 min.", "r²SCAN relaxation, 5 runs (spin-polarised): from 18 s (19 atoms, 30 k-points, 7 steps) to 76 s (38 atoms, 45 k-points, 10 steps) on 16 vCPUs (AMD EPYC), summing to 3.6 min.", "r²SCAN single point with band energies, 2 runs (38 atoms, 90 k-points, spin-polarised): 64 s (bands at 31 k-points) and 2.2 min (bands at 156 k-points) on 16 vCPUs (AMD EPYC).", "Together these used 4.8 vCPU-hours."]}}